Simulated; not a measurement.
{"film": "amorphous In–Zn oxide (In:Zn = 1:3)", "defect": "one H in an oxygen vacancy", "series": "Single H atoms in oxygen vacancies in amorphous In–Zn oxide (In:Zn = 1:3), from site to site", "method": "Plane-wave PAW DFT in our DFT code, at the one k-point (¼, ¼, ¼) and at the film's own fixed lattice. r²SCAN found the structures, with the middle of a smooth cutoff at 330 eV in the searches and then at 540 eV. HSE06, DD-PBE0 and HISS are single points at those structures, at 510 eV. DD-PBE0 has 1/ε∞ = 0.252 of exact exchange, by the film's calculated ε∞, and HISS is a double range-separated hybrid. An even number of electrons was relaxed without spin, and then tested for a lower magnetic state in r²SCAN, but in the hybrids only at saddles with a narrow gap. \"HSE06, relaxed\" is no single point, but has each structure converged again in HSE06. At each charge DFT relaxed starting structures about the site, and for a full shell that stayed there a learned potential proposed more. The lowest form at the site was taken, which needn't be the lowest in the cell. Where hops were searched, it then settled, step by step, into any lower minimum that it reaches with its electrons kept, either over less than 0.2 eV or, if that minimum is no hop away, by a way no higher than its lowest hop. Values are for the settled form unless they say otherwise. Only forms with the H on metal were searched, and a hydroxyl beside trapped electrons may lie lower. Further electrons count as the defect's if a metal within 4.2 Å of the H has a good share of them, so their trap may be a new bond beside it. Some starts at −1 moved metals or an O by 1 to 3 Å to make room for one, and how fast such a form arises is unknown. The learned potential followed up only the first round of those starts, and only where that gave a new or lower form. A formation energy has the Fermi level at the conduction edge, counts O from ½O₂ and H from ½H₂ at rest, and has Kumagai and Oba's correction for a charge's images. A level (q/q′) is the Fermi level at which those charges tie. Levels are counted from the same method's conduction edge in the perfect cell, with its atoms at rest, so a negative one is in the gap and a positive one in the band. That edge is at Γ, from a 2×2×2 mesh. Electrons that spread over more than a quarter of the atoms are the band's, and give no value. Atoms' shares and charges, lengths and harmonic wavenumbers are r²SCAN's. A free energy adds the ideal gas and three modes for each atom that comes or goes, and no other change in the film's vibrations or edges. To see whether the glass itself had relaxed, each full shell's form was undone, with any missing O put back in the best of up to 25 holes. A form one hop away wasn't, and may include such a gain. It's the end of one of the lowest few hops, and others may end lower. In, Ga and Zn count as bonded to O within 2.65, 2.35 and 2.5 Å, and to H within 2.45, 2.2 and 2.25. A bond to O is broken or made if it passes that by 0.15 Å on both sides. Coordinates are in Å from the O, the vacant site, the H or the middle of two H.", "film's_making": "The film is modelled by 7 cubic, periodic and stoichiometric cells of 153 atoms, with no surface and no hydrogen of their own. A learned potential cooled each from a melt, at 30 K/ps from 1,900 to 700 K, at no pressure. Most compositions were cooled more slowly, but those like this one then tend to crystallise. 3 more of this film's cells were dropped for beginning to crystallise. r²SCAN relaxed the cells to zero pressure, though a cube keeps a shear stress of about 1 GPa, and aged them: it put a vacancy (neutral, and +2) or a proton at each O, or a hydride beside each metal atom, relaxed, undid that and relaxed again, and kept any form that was over 0.04 eV lower with no O–O or metal–metal bond. A wider search can still find lower ones. A sputtered or ALD film isn't made so, and its structure may differ.", "known_errors": "At 34 sites r²SCAN's search was repeated with twice the effort and another seed. Of their 60 forms, 49 kept their energy within 0.05 eV. Seven came out lower, by up to 0.4 eV (about 30% of r²SCAN's gap), and four higher, by up to 0.75. Forms in five compositions were relaxed again in cells eight times as large, in r²SCAN at the lower cutoff and with no new search. Some bare vacancies then gave their electrons to the band, and fell by 0.4 to 1.5 eV (30% of r²SCAN's gap or more), so the small cell can hold forms that a film wouldn't. They were all three neutral ones whose filled level lay within 0.3 eV of the conduction edge, three of 13 from there to 0.7, and seven of nine at +1 within 0.6, but none of 13 deeper forms. With electrons kept at the defect, 39 levels moved by 0.05 eV (root mean square; 4% of that gap), and 81 formation energies by 0.06, but 20 others, in which more than five atoms move over 0.5 Å, by 0.18 (15%). At the same structures, 16 r²SCAN levels differed in VASP by 0.04 eV, and 40 formation energies by 0.07 (root mean squares; 3 and 5% of the gap). From each method's conduction edge, 29 levels lay on average 0.57 eV higher in r²SCAN than in the RPA with G₀W₀'s edge, and 0.40 higher in HSE06 (19 and 14% of G₀W₀'s gap). DD-PBE0's and HISS's differed from the RPA's by 2 and 5% of it (root mean squares), though their gaps are 17% wider. Those tests were made before starts that rearrange the film were added at −1. With about twice the starts, that form's energy then stayed within 0.05 eV at 11 of 16 sites, fell at two, by up to 0.7 eV (about half of r²SCAN's gap), and rose at three, by up to 0.5. In cells eight times as large, 20 forms with two electrons trapped beside one H were relaxed again too. Five of the nine whose filled level lay over r²SCAN's conduction edge or within 0.3 eV of it gave them to the band, but none of 11 deeper ones. With their electrons kept, their levels moved by 0.05 eV (root mean square; 3% of r²SCAN's gap). ", "lab_check": "We found no measured thermodynamic level or formation energy of this defect in an amorphous film, so those and their trends with composition are unchecked. In crystalline ZnO, r²SCAN makes H on an O site a shallow donor, as is observed. Five of hydrogen's harmonic wavenumbers in crystalline ZnO and In₂O₃ were 5.3% from measured ones in r²SCAN (root mean square, with the stretches' anharmonicity taken out), which just misses our bar of 5%. This defect's two were 8% low and 5% high. HSE06's gap of amorphous InGaZnO₄ is 21% under measured ones, and DD-PBE0's and HISS's are 8 to 9% over.", "cell": {"atoms": "In18 Zn54 O81", "side_Å": 12.42, "film's_density_g/cm³": 6.03}, "site": "cell 7, site 129 (InZn3), an O that was chosen at random, apart from its cell's others", "that_O_in_the_perfect_film": {"its_metals_(and_how_many_O_each_has)": "Zn at 1.96 Å (4 O), Zn at 1.96 Å (5 O), Zn at 1.99 Å (4 O), In at 2.18 Å (6 O)", "Bader_charge_e": -1.29, "electron's_potential_energy_over_the_mean_at_O_eV": 0.19, "atoms_within_3.5_Å_xyz": "O 0.00 0.00 0.00; Zn -1.40 -1.27 -0.51; Zn -0.31 0.11 1.94; Zn 1.62 -1.11 -0.32; In -0.30 2.15 -0.22; O 0.39 2.08 1.88; O -0.81 -1.33 -2.46; O -1.13 -1.75 2.08; O 2.07 -0.31 -2.11; Zn 0.37 0.12 -2.98; O -0.43 1.86 -2.33; O 1.86 2.64 -0.35; O 1.25 -0.72 2.95; O -2.52 2.10 -0.02; O 1.69 -2.76 0.76; O 3.32 -0.13 0.26; Zn 2.89 1.23 -1.13; O -3.30 -0.75 -0.36; O -1.01 -3.25 -0.59"}, "cell's_gap_eV": {"r²SCAN": 0.84, "HSE06": 1.93, "DD-PBE0": 2.64, "HISS": 2.81, "HSE06, relaxed": 1.99}, "calculated_static_permittivity_in_the_correction": 13.3, "charges": [{"charge": "+1", "starting_structures": "28", "hydrogen_is": "H on metal", "hydrogen": [{"nearest_O_Å": 2.766, "its_metals": "Zn at 1.76 Å (4 O), Zn at 1.78 Å (4 O), In at 2.34 Å (5 O)", "Bader_charge_e": -0.49}], "from_the_chosen_site_Å": 0.27, "film's_change": {"furthest_move": "Zn by 0.52 Å", "move_over_0.5_Å": "1 Zn"}, "atoms_within_3.5_Å_xyz": "H 0.00 0.00 0.00; Zn -0.08 0.10 1.76; Zn -1.12 -1.32 -0.45; In -0.09 2.33 -0.25; Zn 2.26 -1.44 -0.51; O 0.64 2.02 1.78; O -0.86 -1.74 1.97; O -0.55 -1.32 -2.41; O -0.17 1.83 -2.30; Zn 0.62 0.11 -2.99; O -3.01 -0.75 -0.37; O 2.30 -0.37 -2.09; O -2.28 2.15 -0.05; O 1.48 -0.70 2.81; O 2.09 2.63 -0.39; O -0.74 -3.28 -0.61; O -1.73 0.93 2.81", "H's_wavenumbers_cm⁻¹": [1220, 1029, 544], "formation_energy_eV": {"r²SCAN": 2.86, "HSE06": 2.9, "DD-PBE0": 3.22, "HISS": 3.52, "HSE06, relaxed": 2.93}, "of_which_the_images'_correction_in_r²SCAN_eV": 0.12, "a_lower_form_one_hop_away": {"hop": "from H on metal to a hydroxyl", "barrier_in_r²SCAN_eV": 1.45, "formation_energy_eV": {"r²SCAN": 2.55, "HSE06": 2.51, "DD-PBE0": 2.83, "HISS": 3.25, "HSE06, relaxed": 2.54}}, "to_add_for_a_free_energy_eV": {"for its O, against 0.2 bar of O₂": {"100 °C": -0.4}, "for its H, against 0.05 bar of H₂": {"100 °C": 0.29, "250 °C": 0.41}, "note": "Those two gases can't be in equilibrium together. In H₂, water sets a far lower potential for O, which wasn't calculated."}}, {"charge": "0", "starting_structures": "2, of which 2 gave electrons to the conduction band", "no_form": "r²SCAN found none here, and the hybrids weren't tried."}, {"charge": "−1", "starting_structures": "66, of which 62 gave electrons to the conduction band, 1 trapped their charge elsewhere in the film and 2 went to another place or bonding", "hydrogen_is": "H on metal", "hydrogen": [{"nearest_O_Å": 2.165, "its_metals": "Zn at 1.60 Å (2 O), Zn at 1.70 Å (3 O)", "Bader_charge_e": -0.39}], "trapped_electrons": {"of_the_highest_filled_level": "Zn with 2 O has 12% (and gains 0.60 e), Zn with 4 O has 11% (and gains 0.38 e), In with 5 O has 9% (and gains 0.36 e)", "closest_of_those_metals": "Zn–Zn at 2.63 Å, against 3.21 in the perfect film"}, "from_the_chosen_site_Å": 2.51, "film's_change": {"furthest_move": "Zn by 1.00 Å", "move_over_0.5_Å": "2 Zn and 2 O", "bonds_broken": "2 Zn–O", "bonds_made": "1 Zn–O"}, "atoms_within_3.5_Å_xyz": "H 0.00 0.00 0.00; Zn 0.02 1.60 0.11; Zn -1.00 -0.58 -1.25; O 0.29 -1.35 1.67; O 0.53 -1.17 -2.27; O -2.37 -1.35 -0.02; O 0.80 2.05 -1.74; Zn -0.90 -2.54 0.89; Zn 1.67 0.35 -2.26; O -2.19 0.89 -1.68; O 1.94 2.03 0.77; Zn -2.84 0.59 0.40; Zn 1.30 -2.64 -1.14; O -2.37 0.47 2.40; In -0.70 -0.64 3.32; Zn -1.45 2.25 2.20; Zn 2.09 -1.70 2.20", "H's_wavenumbers_cm⁻¹": [1666, 1174, 516], "trapped_electrons'_Kohn–Sham_level_eV": {"r²SCAN": 0.1, "HSE06": -0.52, "DD-PBE0": -1.19, "HISS": -1.02, "HSE06, relaxed": -0.56}, "formation_energy_eV": {"r²SCAN": 6.1, "HSE06": 5.69, "DD-PBE0": 5.4, "HISS": 5.63, "HSE06, relaxed": 5.65}, "of_which_the_images'_correction_in_r²SCAN_eV": 0.09, "to_add_for_a_free_energy_eV": {"for its O, against 0.2 bar of O₂": {"100 °C": -0.4}, "for its H, against 0.05 bar of H₂": {"100 °C": 0.32}, "note": "Those two gases can't be in equilibrium together. In H₂, water sets a far lower potential for O, which wasn't calculated."}}], "level_(+1/−1)_from_the_conduction_edge_eV": {"r²SCAN": 1.62, "HSE06": 1.4, "DD-PBE0": 1.09, "HISS": 1.06, "HSE06, relaxed": 1.36}, "that_level_with_the_lower_forms_one_hop_away_eV": {"r²SCAN": 1.78, "HSE06": 1.59, "DD-PBE0": 1.28, "HISS": 1.19, "HSE06, relaxed": 1.56}, "stable_charge_at_the_conduction_edge,_before_any_hop": {"r²SCAN": "+1", "HSE06": "+1", "DD-PBE0": "+1", "HISS": "+1", "HSE06, relaxed": "+1"}, "those_methods_agree_on_it": true, "notes": ["At charge −1, in r²SCAN, the highest filled level lies over the conduction edge or within 0.3 eV of it, so in a larger cell the band may take its electrons."], "note_on_the_runs": "A run of rough relaxations has up to four, with the time of all and the steps of the longest.", "run_times": ["rough r²SCAN relaxations of a search, in our DFT code, 14 runs (153 atoms): 55 to 352 s each on 8 vCPUs (AMD EPYC).", "relaxations with a learned potential, and not DFT (153 atoms): 6 s on one shared H100.", "rough r²SCAN relaxations of a search, in our DFT code, 22 runs (153 atoms): 107 to 2,572 s each on 4 vCPUs (AMD EPYC, Intel Xeon).", "r²SCAN relaxation and single point, in our DFT code, 2 runs (153 atoms): 244 to 307 s each on 8 vCPUs (AMD EPYC).", "single points in HSE06, DD-PBE0, HISS, with the search for lower states, in our DFT code, 2 runs (153 atoms): 45 to 46 s each on one H200.", "HSE06 relaxation and single point, in our DFT code, 2 runs (153 atoms): 18 to 32 s each on one H200.", "r²SCAN force constants by finite differences, in our DFT code, 3 runs (153 atoms): 223 to 288 s each on 8 vCPUs (AMD EPYC, Intel Xeon).", "single points in HSE06, DD-PBE0, HISS, with the search for lower states, in our DFT code (153 atoms): 37 s on one H100.", "HSE06 relaxation and single point, in our DFT code (153 atoms): 33 s on one H100.", "the molecule O₂ in each method, in our DFT code (2 atoms): 72 s on one H200.", "the molecule H₂ in each method, in our DFT code (2 atoms): 55 s on one H200.", "rough r²SCAN relaxations of a search, in our DFT code (153 atoms): 7 s on one H200.", "r²SCAN relaxation and single point, in our DFT code (153 atoms): 12 s on one H200.", "single points in r²SCAN, HSE06, DD-PBE0, HISS, with the search for lower states, in our DFT code (153 atoms): 113 s on one H200.", "single points in HSE06, with the search for lower states, in our DFT code (153 atoms): 38 s on one H200."]}